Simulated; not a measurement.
{"formula": "Zn2InSbO6", "space_group": "R3", "property": "surface energy and band edges", "of": {"face": "(1 0 -1 4)", "terminations": ["half a plane of O, with O at 0.70 Å, O at 0.79 Å and 2 Zn at 1.24 Å beneath it as cut", "half a plane of O, with O at 0.13 Å and 2 O at 0.95 Å beneath it as cut"]}, "method": {"name": "r²SCAN on a slab, with HSE06 for the band edges that are marked so", "program": "dft", "known_error": "We haven't tested such a face's values against measurement."}, "notes": ["The cut leaves half of one plane on each side, and a face that ends in a whole plane can have very different values.", "The slab's two sides differ, so its energy and stress are their means, and any pair of numbers is in the order of the terminations.", "The slab is bare and stoichiometric. A learned potential (PET-OMat) chose its cut and starting positions, from which r²SCAN relaxed it, with its middle held. A reconstruction may have been missed.", "The values leave out spin–orbit coupling.", "The remaining notes are on the crystal's structure and ground state.", "The gap of an oxide of Zn, Cd, In or tetravalent Sn in r²SCAN is often half the real one."], "caution": "Some of these results are doubtful; see the notes after them.", "values": {"mean_surface_energy_J_per_m2": 1.37, "ionisation_energy_eV": null, "electron_affinity_eV": null, "mean_tensile_surface_stress_averaged_over_directions_N_per_m": 1.9, "outer_atoms_move_out_from_slab_middle_A": [{"O": -0.04}, {"O": 0.25}]}, "structure": {"cell": {"a": 5.281, "c": 14.074}, "sites": [["Zn", "3a", 0, 0, 0], ["Zn", "3a", 0, 0, 0.4951], ["In", "3a", 0, 0, 0.218], ["Sb", "3a", 0, 0, 0.7113], ["O", "9b", 0.0022, 0.7089, 0.6197], ["O", "9b", 0.0271, 0.339, 0.7808]], "relaxed_in": "r²SCAN", "starting_structure": "a calculated one, made by putting other elements into a structure from the Materials Project or the Crystallography Open Database and relaxing it with the learned potential PET-OMat", "slab": {"atoms": 120, "thickness_A": 16.7, "surface_cell": {"a": 7.69, "b": 10.56, "gamma": 90.0}}}, "ground_state": {"method": "r²SCAN", "program": "dft", "energy_above_hull_meV_per_atom": 13, "magnetic_order": "none"}, "notes_on_the_results": {"notes": ["Once relaxed, the slab seems to have an electric field inside, which tilts its levels from one face to the other. So its levels are unreliable, and aren't given as values.", "Relaxing forms new Zn–O bonds of 1.98 Å in place of severed ones.", "It moves Zn atoms by up to 1.5 Å, so the values are of a face that has rearranged, and may no longer end as it was cut.", "The cut breaks 9.8 Zn–O (2.00 to 2.34 Å), 6.2 In–O (2.12 to 2.22 Å) and 3.7 Sb–O (1.98 to 2.01 Å) bonds per nm², for the two new faces together."]}, "run_times": {"this_property": ["The learned potential PET-OMat, first guess at the structure, which DFT may not use (10 atoms): 8 s on 4 vCPUs (AMD EPYC).", "The learned potential PET-OMat, screening and relaxations of candidate slabs, 5 runs (at most 128 atoms): from 1.9 min (1 face) to 7.7 min (14 faces) on 16 vCPUs (AMD EPYC), summing to 17 min.", "r²SCAN single point, 26 runs: from 11 s (20 atoms, 72 k-points) to 6.5 min (100 atoms, 60 k-points, cell with vacuum) on 16 vCPUs (AMD EPYC), summing to 42 min.", "r²SCAN single point, 6 runs: from 15 s (10 atoms, 96 k-points) to 31 s (40 atoms, 6 k-points, cell with vacuum) on 4 vCPUs (AMD EPYC), summing to 1.9 min.", "r²SCAN single point, 5 runs: from 9 s (10 atoms, 120 k-points) to 2.5 min (80 atoms, 12 k-points, cell with vacuum) on 4 vCPUs, summing to 5.0 min.", "r²SCAN relaxation in a fixed cell, 5 runs (cell with vacuum): from 28 s (60 atoms, 6 k-points, 5 steps) to 3.3 min (100 atoms, 28 k-points, 4 steps) on 16 vCPUs (AMD EPYC), summing to 9.4 min.", "HSE06 single point with band energies (10 atoms, 98 k-points, bands at 2 k-points): 29 s on 16 vCPUs (AMD EPYC).", "r²SCAN single point with band energies, 2 runs (10 atoms, bands at 1 k-point): 8 s (98 k-points) and 8 s (4×4×4 k-mesh) on 4 vCPUs (AMD EPYC).", "r²SCAN single point with band energies, 2 runs (12 k-points, cell with vacuum): 76 s (60 atoms, bands at 29 k-points) and 3.1 min (120 atoms, bands at 17 k-points) on 16 vCPUs (AMD EPYC).", "HSE06 single point, 3 runs (cell with vacuum): from 50 s (40 atoms, 6 k-points) to 4.8 min (80 atoms, 6 k-points) on 16 vCPUs (AMD EPYC), summing to 9.6 min.", "r²SCAN relaxation in a fixed cell (80 atoms, 6 k-points, cell with vacuum, 5 steps): 5 s on one H100 GPU.", "r²SCAN relaxation in a fixed cell (40 atoms, 9 k-points, cell with vacuum, 5 steps): 75 s on 4 vCPUs (AMD EPYC).", "Together these used 23 vCPU-hours and 5 s of an H100.", "These runs were for 7 cuts of its faces together."]}}